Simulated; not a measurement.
{"material": "amorphous SiO₂/largely crystalline HfO₂ with an oxide layer of 75% Ti and 25% Dy", "family": "dipole layers between amorphous silica and largely crystalline hafnia", "design": {"dopant": "Dy", "codopant": "Ti", "share": 75}, "added_cations_1e14_per_cm2": {"Dy": 1.81, "Ti": 5.44}, "method": "Learned potentials made this structure. NEP89 quenched the two films, and PET-MAD relaxed them, and then, with every mass set to 25 u, melted the middle of the stack at 5000 K, held it at 3200 K for 4.5 ps, cooled it to 1400 K in 9 ps and then to 100 K, and relaxed it. r²SCAN in our DFT code at 500 eV (PAW, Γ point, dipole correction) then relaxed it for up to 12 steps, towards 0.12 eV/Å. Atoms tagged 0 stayed where the potentials put them, and those tagged 2 moved as one body. The undoped stacks' and crystalline oxides' values were calculated beforehand in our DFT code, with the same PAW files. A threshold shift is the vacuum step of a blank, which is the same stack with a layer of HfO₂, less this stack's. The learned potential is poor for open 4f shells, so it melted Y in place of Dy, and only the DFT relaxation tells the two apart. There Dy is trivalent, with its 4f electrons held in the core, so their levels are left out of the gap.", "check_against_measurements": "This method missed its check: for six elements, differences between mean shifts were 0.32 V off, where 0.25 was allowed and predicting no change gives 0.44. That supports a large change's direction, and not its size. The other quantities are unchecked. Measured with Dy alone, in other stacks: about −0.25 V from a 1 nm cap, of which an unknown share reached the interface (Van Elshocht et al., Journal of Vacuum Science and Technology B 27, 209, 2009). Measured with Ti alone, in other stacks: about +0.25 V for 1 nm of its oxide (Maeng et al., Applied Physics Letters 96, 082905, 2010).", "limits": "There is no silicon channel, gate metal or fixed charge, and the layer was put at the interface by hand. The potentials have no explicit long-range electrostatics. PET-MAD's energies favour large dipoles more than r²SCAN's do, so it probably exaggerates differences between layers. The slab's free faces can set its gap. The melt's height is fixed by an assumed volume for each oxide, which the added thickness mostly repeats.", "note": "This is one small glass. Its step scatters from glass to glass by 0.6 to 1.2 V, depending on the layer, so only the mean of many is a prediction. A state's shares are as our DFT code divides it among the atoms, and another division would give other shares.", "caution": "Some of these results are doubtful; see the notes after them.", "zero_of_the_shifts": "The blank only adds HfO₂ to HfO₂, which should shift nothing, yet its vacuum step lies 0.26 ± 0.05 V from that of the stack with no layer, for an unknown cause. So the zero of these shifts is unsure by about that much, and those from the blank were mostly more negative than the measured ones. This layer's mean shift is negative from the blank and positive from the stack with no layer, so the calculation doesn't show which way it moves a threshold.", "threshold_shift_of_all_cells_V": {"mean": -0.011, "standard_error": 0.064, "cells": 127, "mean_from_the_stack_with_no_layer": 0.257}, "r2SCAN": {"vacuum_step_hafnia_less_silica_eV": -2.174, "slab_gap_eV": 3.012, "highest_filled_state_shares": {"O": 0.94, "Si": 0.03, "Hf": 0.0, "Dy": 0.02, "Ti": 0.01}, "lowest_empty_state_shares": {"O": 0.19, "Si": 0.0, "Hf": 0.02, "Dy": 0.0, "Ti": 0.79}, "threshold_shift_V": 1.176, "largest_force_left_eV_per_angstrom": 0.237, "dopants": {"Dy": {"effective_coordination_number": 5.88, "oxygen_bond_angstrom": 2.301, "share_of_its_oxygens_on_Si": 0.73, "share_of_its_oxygens_on_Hf": 0.0}, "Ti": {"effective_coordination_number": 4.14, "oxygen_bond_angstrom": 1.86, "share_of_its_oxygens_on_Si": 0.15, "share_of_its_oxygens_on_Hf": 0.55}}, "Si_O_Si_bridges": 44, "oxygens_on_one_Si": 8, "O_O_bonds": 0}, "structure_from_the_learned_potentials": {"cell_angstrom": [10.5, 10.5, 29.0], "elements": "O O Si Si Si Si O Si O O O Si O O O O O O O O Si Si Si Si O O O O O O O Si O O O O O O Si O Si O O O Si Si Si Si O O Si Si Si O O O Si O O O O O O Si Si Si O O O O O O Hf O O O Hf O Hf O O Hf Hf O Hf O O O O Hf O Hf Hf O O O O O O O O O O O O O O O O Hf O O Hf Hf O Hf O O O O Hf Hf Hf O Hf Hf Hf Hf O O O O O O Hf O O O O Hf Hf O O Hf O O O O O Dy Ti O O Ti O Ti Ti O O O O Dy O Ti O Ti O", "tags": "01000011111001110101001001000010001001101101101111101111101100010011000011211122222122212221112211222121211111121222211212121221121122211211212111111111111111111111111", "positions_angstrom": [[1.488, 1.186, 6.968], [3.759, 1.374, 10.107], [5.208, 3.607, 6.312], [2.001, 6.512, 8.532], [0.108, 1.765, 7.662], [2.524, 10.424, 6.742], [9.27, 0.205, 10.33], [9.584, 2.026, 12.68], [0.443, 1.564, 11.86], [6.704, 3.939, 13.62], [9.092, 0.735, 13.532], [10.142, 4.735, 7.962], [2.964, 9.984, 8.26], [7.924, 5.301, 11.589], [4.794, 9.446, 10.041], [4.465, 6.08, 12.349], [0.076, 7.246, 5.168], [0.089, 8.427, 15.009], [6.92, 10.474, 6.18], [5.433, 8.626, 12.417], [5.449, 0.636, 6.514], [6.545, 5.991, 6.453], [3.996, 4.715, 11.523], [3.738, 6.014, 6.176], [5.057, 3.62, 7.928], [4.465, 5.139, 10.006], [7.717, 6.801, 5.697], [5.443, 2.107, 5.835], [2.614, 6.814, 5.344], [1.752, 9.341, 5.81], [1.951, 7.299, 9.932], [5.653, 4.68, 8.991], [9.348, 0.839, 7.153], [1.266, 7.563, 7.536], [7.34, 9.111, 10.858], [9.539, 5.99, 7.141], [3.376, 6.123, 7.762], [2.342, 7.104, 16.005], [8.208, 4.065, 10.551], [9.103, 8.836, 6.283], [5.86, 9.63, 11.248], [0.485, 1.673, 9.232], [10.342, 3.314, 7.182], [10.264, 3.136, 13.739], [7.511, 5.248, 13.166], [9.23, 7.217, 6.097], [4.378, 1.654, 11.619], [5.27, 7.239, 13.168], [4.716, 3.262, 11.735], [9.238, 4.404, 9.326], [0.314, 0.672, 10.496], [4.172, 0.146, 9.139], [0.878, 8.227, 10.79], [6.776, 3.834, 9.827], [8.678, 2.829, 11.559], [9.809, 8.177, 10.147], [9.918, 4.429, 14.757], [7.96, 9.428, 8.377], [1.233, 9.84, 10.594], [6.674, 6.586, 13.61], [6.523, 4.466, 5.886], [3.907, 4.44, 5.749], [3.986, 0.092, 5.994], [8.613, 9.293, 9.89], [1.427, 7.761, 5.92], [8.323, 10.082, 6.951], [3.313, 1.345, 12.759], [0.804, 5.27, 14.871], [5.176, 6.732, 5.986], [1.083, 5.178, 8.572], [6.45, 5.825, 8.104], [5.37, 0.556, 8.133], [7.501, 1.811, 19.762], [5.132, 1.703, 15.203], [7.528, 4.36, 22.01], [1.1, 7.709, 12.286], [5.808, 9.73, 18.355], [6.083, 4.059, 16.459], [7.528, 8.141, 23.389], [0.533, 6.894, 21.807], [4.028, 4.366, 22.019], [5.778, 5.477, 22.293], [4.026, 8.144, 23.394], [9.274, 8.316, 19.775], [5.778, 0.232, 22.301], [0.528, 4.365, 22.019], [9.278, 1.595, 23.781], [5.929, 3.041, 19.537], [2.277, 1.6, 23.789], [4.028, 2.896, 23.413], [5.778, 1.597, 23.779], [0.493, 7.165, 19.691], [7.571, 7.024, 19.679], [0.655, 3.397, 18.193], [2.278, 9.292, 23.826], [2.278, 4.044, 23.832], [2.268, 3.04, 20.089], [0.572, 0.506, 18.316], [9.274, 4.04, 23.831], [0.531, 9.619, 22.009], [4.02, 1.647, 21.826], [4.018, 8.504, 18.181], [2.276, 6.85, 23.772], [4.03, 0.637, 18.06], [7.526, 1.642, 21.824], [8.994, 3.037, 19.274], [7.584, 8.428, 17.885], [5.731, 5.785, 20.152], [0.711, 5.895, 18.058], [5.574, 4.621, 18.247], [2.436, 1.8, 15.667], [4.016, 6.895, 21.808], [9.307, 9.875, 18.363], [0.53, 8.142, 23.394], [5.78, 9.288, 23.821], [2.278, 0.238, 22.306], [7.528, 9.615, 22.002], [2.209, 8.295, 19.85], [9.199, 6.539, 16.62], [4.026, 9.619, 22.009], [2.252, 9.741, 18.371], [0.528, 2.895, 23.413], [4.008, 1.918, 19.688], [9.279, 6.845, 23.761], [0.481, 1.98, 19.659], [9.278, 5.476, 22.293], [2.278, 5.482, 22.298], [4.052, 7.162, 19.739], [5.666, 0.509, 20.127], [5.781, 4.042, 23.832], [7.49, 0.461, 18.284], [2.392, 0.51, 20.092], [5.776, 6.848, 23.759], [0.53, 1.647, 21.826], [7.528, 2.893, 23.409], [2.241, 5.773, 20.205], [9.296, 0.578, 20.157], [9.277, 9.285, 23.819], [9.374, 5.77, 20.085], [9.453, 4.681, 17.959], [9.279, 0.232, 22.302], [3.91, 5.825, 18.242], [7.526, 6.889, 21.805], [2.293, 4.481, 18.632], [0.528, 8.484, 17.863], [2.479, 4.619, 12.091], [9.323, 10.385, 16.392], [7.5, 5.53, 18.282], [5.726, 0.698, 11.702], [2.267, 6.437, 13.604], [0.577, 7.262, 16.306], [3.873, 3.315, 18.152], [9.362, 3.879, 16.159], [5.41, 3.476, 14.891], [5.889, 8.273, 19.803], [7.516, 7.377, 16.301], [4.18, 8.163, 16.173], [5.316, 9.617, 16.32], [4.191, 7.593, 14.329], [8.87, 5.391, 14.011], [2.787, 9.666, 16.308], [2.23, 2.866, 13.743], [7.83, 8.613, 15.037], [3.785, 0.806, 16.087], [5.73, 6.998, 16.482], [9.255, 9.748, 14.797], [3.819, 4.199, 14.508]]}, "structure_after_r2SCAN": {"cell_angstrom": [10.5, 10.5, 29.0], "elements": "O O Si Si Si Si O Si O O O Si O O O O O O O O Si Si Si Si O O O O O O O Si O O O O O O Si O Si O O O Si Si Si Si O O Si Si Si O O O Si O O O O O O Si Si Si O O O O O O Hf O O O Hf O Hf O O Hf Hf O Hf O O O O Hf O Hf Hf O O O O O O O O O O O O O O O O Hf O O Hf Hf O Hf O O O O Hf Hf Hf O Hf Hf Hf Hf O O O O O O Hf O O O O Hf Hf O O Hf O O O O O Dy Ti O O Ti O Ti Ti O O O O Dy O Ti O Ti O", "tags": "01000011111001110101001001000010001001101101101111101111101100010011000011211122222122212221112211222121211111121222211212121221121122211211212111111111111111111111111", "positions_angstrom": [[1.488, 1.186, 6.968], [3.745, 1.358, 10.138], [5.208, 3.607, 6.312], [2.001, 6.512, 8.532], [0.108, 1.765, 7.662], [2.524, 10.424, 6.742], [9.265, 0.222, 10.308], [9.459, 2.11, 12.511], [0.385, 1.618, 11.829], [6.743, 4.089, 13.458], [8.74, 0.849, 13.174], [10.142, 4.735, 7.962], [2.964, 9.984, 8.26], [7.818, 5.48, 11.42], [4.812, 9.454, 10.038], [4.469, 6.142, 12.298], [0.076, 7.246, 5.168], [-0.215, 8.957, 14.694], [6.92, 10.474, 6.18], [5.388, 8.695, 12.428], [5.449, 0.636, 6.514], [6.545, 5.991, 6.453], [4.004, 4.759, 11.474], [3.738, 6.014, 6.176], [5.057, 3.62, 7.928], [4.484, 5.182, 9.983], [7.717, 6.801, 5.697], [5.443, 2.107, 5.835], [2.614, 6.814, 5.344], [1.752, 9.341, 5.81], [1.95, 7.325, 9.921], [5.653, 4.68, 8.991], [9.348, 0.839, 7.153], [1.266, 7.563, 7.536], [7.342, 9.145, 10.886], [9.539, 5.99, 7.141], [3.376, 6.123, 7.762], [1.979, 7.451, 15.638], [8.155, 4.195, 10.461], [9.103, 8.836, 6.283], [5.859, 9.671, 11.249], [0.498, 1.688, 9.23], [10.342, 3.314, 7.182], [10.079, 3.075, 13.691], [7.534, 5.41, 13.02], [9.23, 7.217, 6.097], [4.36, 1.674, 11.643], [5.237, 7.301, 13.148], [4.693, 3.293, 11.73], [9.202, 4.484, 9.278], [0.308, 0.678, 10.477], [4.172, 0.146, 9.139], [0.859, 8.237, 10.772], [6.746, 3.81, 9.805], [8.659, 2.987, 11.43], [9.798, 8.198, 10.132], [9.895, 4.492, 14.534], [7.96, 9.428, 8.377], [1.228, 9.857, 10.624], [6.669, 6.688, 13.601], [6.523, 4.466, 5.886], [3.907, 4.44, 5.749], [3.986, 0.092, 5.994], [8.599, 9.307, 9.885], [1.427, 7.761, 5.92], [8.323, 10.082, 6.951], [3.313, 1.405, 12.822], [0.911, 5.015, 14.514], [5.176, 6.732, 5.986], [1.083, 5.178, 8.572], [6.45, 5.825, 8.104], [5.37, 0.556, 8.133], [7.26, 2.459, 19.411], [5.148, 1.969, 15.06], [7.307, 5.038, 21.672], [1.054, 7.683, 12.255], [5.59, 10.298, 18.023], [5.994, 4.463, 16.173], [7.308, 8.819, 23.051], [0.313, 7.572, 21.47], [3.808, 5.044, 21.682], [5.558, 6.155, 21.955], [3.806, 8.822, 23.057], [9.043, 8.951, 19.475], [5.558, 0.911, 21.964], [0.308, 5.043, 21.681], [9.057, 2.273, 23.444], [5.726, 3.693, 19.123], [2.057, 2.278, 23.451], [3.807, 3.574, 23.075], [5.558, 2.275, 23.441], [0.254, 7.799, 19.385], [7.348, 7.643, 19.357], [0.463, 3.986, 17.892], [2.058, 9.97, 23.488], [2.058, 4.723, 23.494], [2.092, 3.672, 19.762], [0.333, 1.104, 17.976], [9.054, 4.718, 23.493], [0.31, 10.297, 21.671], [3.8, 2.325, 21.488], [3.776, 9.105, 17.934], [2.056, 7.528, 23.435], [3.849, 1.178, 17.672], [7.306, 2.32, 21.486], [8.793, 3.66, 18.99], [7.389, 8.965, 17.589], [5.481, 6.422, 19.772], [0.473, 6.505, 17.781], [5.336, 5.351, 17.773], [2.311, 2.118, 15.453], [3.796, 7.573, 21.471], [9.056, 10.497, 18.053], [0.31, 8.82, 23.056], [5.56, 9.966, 23.483], [2.058, 0.916, 21.969], [7.308, 10.293, 21.665], [1.948, 8.956, 19.543], [9.052, 7.01, 16.259], [3.806, 10.297, 21.671], [2.023, 10.369, 18.07], [0.308, 3.573, 23.076], [3.838, 2.567, 19.286], [9.059, 7.523, 23.423], [0.287, 2.579, 19.329], [9.058, 6.154, 21.955], [2.057, 6.16, 21.96], [3.805, 7.763, 19.425], [5.437, 1.158, 19.79], [5.561, 4.72, 23.494], [7.242, 1.048, 17.97], [2.172, 1.172, 19.727], [5.556, 7.526, 23.422], [0.309, 2.325, 21.489], [7.308, 3.571, 23.072], [2.035, 6.423, 19.886], [9.076, 1.221, 19.829], [9.056, 9.964, 23.481], [9.15, 6.412, 19.787], [9.26, 5.238, 17.655], [9.059, 0.91, 21.964], [3.579, 6.502, 17.856], [7.306, 7.567, 21.467], [2.069, 5.098, 18.317], [0.282, 9.103, 17.562], [2.456, 4.684, 11.91], [8.991, 10.887, 16.08], [7.342, 6.128, 17.961], [5.712, 0.728, 11.729], [2.269, 6.437, 13.515], [0.292, 7.914, 16.068], [3.668, 3.983, 17.795], [9.205, 4.251, 15.956], [5.358, 3.724, 14.663], [5.676, 8.915, 19.499], [7.28, 7.741, 16.13], [3.851, 8.502, 15.998], [5.067, 9.888, 15.997], [4.142, 7.615, 14.309], [8.986, 5.52, 13.694], [2.554, 9.983, 16.004], [2.045, 3.046, 13.494], [7.45, 8.937, 14.822], [3.662, 1.091, 15.657], [5.543, 7.268, 16.521], [8.851, 10.093, 14.549], [3.736, 4.379, 14.278]]}, "notes_on_the_results": {"known_limit": "Where our DFT code holds a lanthanide's 4f shell in the core, it uses pslibrary's PAW files with an added f projector. That projector was set by agreement with VASP, so a repeat in VASP isn't wholly independent. "}, "run_times": ["melt and quench of 2 cells with the learned potential PET-MAD, 64 runs (167 atoms): 2,048 to 5,146 s each on 4 vCPUs (AMD EPYC, Intel Xeon).", "r²SCAN relaxation in our DFT code, 127 runs (167 atoms): 100 to 1,174 s each on 16 vCPUs (AMD EPYC, Intel Xeon).", "HSE06 single point in our DFT code, 4 runs (167 atoms): 507 to 1,115 s each on 16 vCPUs (AMD EPYC, Intel Xeon)."]}